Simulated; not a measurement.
{"formula": "Y4Al", "space_group": "I4/m", "property": "relaxed structure and formation energy", "method": {"name": "r²SCAN", "program": "dft", "known_error": "On alloys and other crystals with few anions or none in our tests, it missed measured formation enthalpies by 0.05 eV per atom and volumes by 1.5% on average. Its competing phases and elements may have used any of our builds. Put on one zero, their energies agreed within 0.13 meV per atom in nine of ten, but about one magnetic run in fifty ended in another state."}, "notes": ["The hull is built from a list of measured and predicted phases of these elements, in the same method. Most of those were relaxed by a learned potential and then loosely by DFT, which in a few left the potential's cell as it was.", "In our tests the cohesive energies of 22 transition metals missed by 0.4 eV per atom on average, and a compound carries its elements' errors in proportion.", "The states at the Fermi level are averaged over about 0.1 eV.", "The formation energy is relative to hcp Y (ferromagnetic in r²SCAN, unlike the real metal; the moments lower that metal by about 40 meV per Y atom) and fcc Al.", "Our list of phases has no other structure of this formula, so none was compared.", "r²SCAN can give a metal moments that are too large, or that the real one lacks, and can choose the wrong order."], "caution": "Some of these results are doubtful; see the notes after them.", "values": {"formation_energy_eV_per_atom": -0.165, "energy_above_hull_meV_per_atom": 36, "cohesive_energy_eV_per_atom": 4.18, "band_gap_eV": 0.0, "states_at_fermi_level_per_eV_per_atom": 0.76, "unenhanced_sommerfeld_coefficient_mJ_per_K2_per_mol_of_atoms": 1.78, "density_g_per_cm3": 4.25, "volume_Å3_per_atom": 29.93, "magnetic_order": "antiferromagnetic", "kind_of_order_is_decided_in_this_method": true, "net_moment_μB_per_formula_unit": 0.0, "dimensions_of_bonding": 3, "is_polar": false, "nearest_neighbours_Å": {"Y–Al": 3.12}, "neighbours": {"Y": "2 Al at 3.12 Å (72° apart) and 10 Y (4 at 3.56, 4 at 3.65 and 2 at 3.68 Å) [distorted anticuboctahedron]", "Al": "8 Y at 3.12 Å [cube]"}, "shortest_distances_of_other_pairs_Å": {"Al–Al": 3.68}, "lowest_mixture_of_other_formulas": [{"formula": "Y2Al", "space_group": "Pnma", "share_of_atoms": 0.6, "formation_energy_eV_per_atom": -0.336, "structure_is_from": "the Materials Project"}, {"formula": "Y", "share_of_atoms": 0.4}], "energy_above_that_mixture_meV_per_atom": 36}, "structure": {"cell": {"a": 9.018, "c": 3.68}, "sites": [["Y", "8h", 0.233, 0.4183, 0], ["Al", "2a", 0, 0, 0]], "relaxed_in": "r²SCAN", "before_relaxation": {"source": "a guess, made by putting other elements into a known structure and scaling its cell", "space_group": "I4/m", "cell": {"a": 7.68, "c": 4.71}, "sites": [["Y", "8h", 0.2008, 0.3847, 0], ["Al", "2a", 0, 0, 0]]}}, "notes_on_the_results": {"notes": ["DFT reaches this structure both by itself and after a learned potential has taken the relaxation's first steps. No distortion of lower symmetry was looked for, except any that an order of spins or orbitals brings, so the crystal may be unstable against one.", "The crystal's relaxation moved far from the starting structure.", "The relaxed crystal is itself among the listed phases, one from Alexandria."]}, "run_times": {"relaxation_and_ground_state": ["The learned potential PET-MAD, first guess at the structure, which DFT may not use (5 atoms): 16 s on 4 vCPUs (AMD EPYC).", "r²SCAN single point, 11 runs: from 8 s (5 atoms, 324 k-points, light settings) to 76 s (5 atoms, 324 k-points, spin-polarised, light settings) on 4 vCPUs (Intel Xeon), summing to 6.2 min.", "r²SCAN single point, 3 runs (10 atoms, spin-polarised): from 16 s (324 k-points) to 33 s (192 k-points, light settings) on 16 vCPUs (Intel Xeon), summing to 74 s.", "r²SCAN relaxation, 3 runs (5 atoms, spin-polarised): from 7 s (320 k-points, 4 steps) to 32 s (256 k-points, 13 steps) on 16 vCPUs, summing to 53 s.", "r²SCAN relaxation (5 atoms, 108 k-points, spin-polarised, 4 steps): 25 s on 4 vCPUs (Intel Xeon).", "r²SCAN single point with band energies (10 atoms, 324 k-points, bands at 122 k-points, spin-polarised): 35 s on 16 vCPUs (Intel Xeon).", "Together these used 71 vCPU-minutes."]}}